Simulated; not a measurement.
{"series": "Splitting the dimer of MI3, in the gas", "what_changes": "the central atom, M", "about": "These values are gathered from the members' own records, and the series may have further members that aren't given here. A pair of members is compared in the methods that have both. The methods disagree on it if two put it in opposite orders, each by more than any stated margin, and it's otherwise too close to tell if one is within that margin. Signs are counted likewise. A percentage is null where the mean size is within the margin. Agreement between methods doesn't show that they're right.", "quantities": [{"quantity": "the reaction's enthalpy at 298 K, in kJ/mol", "methods_and_checks": ["Single points, in Gaussian bases, on PBE0-D3(BJ) structures, with shared vibrational and spin–orbit terms. CCSD(T) is in a triple-zeta basis, with MP2's correction to quadruple zeta. A member may never have been made. The check that follows covers only the members that are marked as within it. On 20 measured enthalpies of splitting dimers (halides of Li, Na, K, Al, Ga, In, Sn and Fe, and Al2Me6), ωB97M-V is off by a mean of 5 kJ/mol (3.1%), and passes the marks that were set beforehand."], "members": [{"member": "YI3", "note": "The dimer is bridged by 3 I.", "ωB97M-V": 201.5, "PBE0-D3(BJ)": 200.7, "r²SCAN-D4": 186.2, "ωB97M(2)": 205.3, "CCSD(T)": 206.9}, {"member": "LaI3", "note": "The dimer is bridged by 3 I.", "ωB97M-V": 203.8, "PBE0-D3(BJ)": 196.8, "r²SCAN-D4": 182.0, "ωB97M(2)": 209.2, "CCSD(T)": 209.4}, {"member": "LuI3", "note": "The dimer is bridged by 2 I.", "ωB97M-V": 201.5, "PBE0-D3(BJ)": 203.8, "r²SCAN-D4": 201.1, "ωB97M(2)": 212.1, "CCSD(T)": 210.1}, {"member": "AlI3", "note": "It's within the check. The dimer is bridged by 2 I.", "ωB97M-V": 105.1, "PBE0-D3(BJ)": 116.2, "r²SCAN-D4": 97.4, "ωB97M(2)": 101.2, "CCSD(T)": 102.4}, {"member": "GaI3", "note": "It's within the check. The dimer is bridged by 2 I.", "ωB97M-V": 71.8, "PBE0-D3(BJ)": 81.9, "r²SCAN-D4": 68.4, "ωB97M(2)": 74.1, "CCSD(T)": 75.3}, {"member": "InI3", "note": "It's within the check. The dimer is bridged by 2 I.", "ωB97M-V": 97.8, "PBE0-D3(BJ)": 101.6, "r²SCAN-D4": 92.8, "ωB97M(2)": 100.5, "CCSD(T)": 99.2}, {"member": "SbI3", "note": "The lowest dimer found is a loose pair, with no bonded bridge.", "ωB97M-V": 31.2, "PBE0-D3(BJ)": 39.3, "r²SCAN-D4": 25.5, "ωB97M(2)": 33.4, "CCSD(T)": 33.9}, {"member": "BiI3", "note": "The dimer is bridged by 3 I.", "ωB97M-V": 46.3, "PBE0-D3(BJ)": 54.2, "r²SCAN-D4": 41.6, "ωB97M(2)": 49.9, "CCSD(T)": 48.8}], "agreement": {"margin": 4.0, "all methods": {"on_each_member's_sign": {"agree": 8, "disagree": 0}, "on_each_pair's_order": {"agree": 24, "disagree": 0, "too_close_to_tell": 4}}, "PBE0-D3(BJ) against ωB97M-V": {"on_each_member's_sign": {"agree": 8, "disagree": 0}, "on_each_pair's_order": {"agree": 25, "disagree": 0, "too_close_to_tell": 3}, "mean_difference": 4.44, "mean_absolute_difference_as_percent_of_the_mean_size": 5.3, "mean_absolute_difference_in_changes_between_members_as_percent_of_their_mean_size": 8.5}, "r²SCAN-D4 against ωB97M-V": {"on_each_member's_sign": {"agree": 8, "disagree": 0}, "on_each_pair's_order": {"agree": 25, "disagree": 0, "too_close_to_tell": 3}, "mean_difference": -8.0, "mean_absolute_difference_as_percent_of_the_mean_size": 6.7, "mean_absolute_difference_in_changes_between_members_as_percent_of_their_mean_size": 9.2}, "ωB97M(2) against ωB97M-V": {"on_each_member's_sign": {"agree": 8, "disagree": 0}, "on_each_pair's_order": {"agree": 24, "disagree": 0, "too_close_to_tell": 4}, "mean_difference": 3.34, "mean_absolute_difference_as_percent_of_the_mean_size": 3.6, "mean_absolute_difference_in_changes_between_members_as_percent_of_their_mean_size": 5.2}, "CCSD(T) against ωB97M-V": {"on_each_member's_sign": {"agree": 8, "disagree": 0}, "on_each_pair's_order": {"agree": 24, "disagree": 0, "too_close_to_tell": 4}, "mean_difference": 3.38, "mean_absolute_difference_as_percent_of_the_mean_size": 3.4, "mean_absolute_difference_in_changes_between_members_as_percent_of_their_mean_size": 4.6}}}]}